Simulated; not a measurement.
{"formula": "Fe2ZrGa", "space_group": "Pmma", "property": "orbital make-up of the electronic states", "method": {"name": "r²SCAN, with Löwdin's projections of the states", "program": "our DFT code", "known_error": "In our tests on 61 crystals, our DFT code and VASP agreed within 0.05 eV on a centre and 1 point on a share nine times in ten, but another choice of orbitals often changes a share by 10 to 60% of itself, and typically moves a centre by 0.1 eV, or by 0.3 for an early metal's d and 0.7 for a metal's p."}, "notes": ["Our DFT code projects the states on free atoms' orbitals, made orthogonal by Löwdin's method, and our own script averages over energy, so counts and shares are approximate.", "A shell's centre is the mean energy of the middle 80% of its filled states, over all its element's atoms, and its marks are the means around their 10% and 90% points. Its count includes its share of the bonds, so a formally empty shell has one too.", "Energies are from the Fermi level, and states are counted down to −12 eV, or −17 for Zr 4d, Ga 4s and Ga 4p. A shell may have gaps between its marks, so its centre is a mean and needn't be a level. Weight in a distant band can pull a mark far out, and the centre too.", "Densities of states are of both spins, and are converged to about 5%, except beside narrow peaks and in dips. Those at the Fermi level are averaged over about 0.1 eV, so beside a steep edge they take in its tail.", "The rest of the states lies in shells that aren't named, such as most elements' outer s, or in no orbital, as between the atoms. Most metals' empty p shells aren't projected on, so their neighbours' counts and shares take in part of that weight.", "The remaining notes are on the crystal's structure and ground state.", "r²SCAN puts the magnetic metals Cr, Fe and Co too low in energy beside many of their compounds, so one that has been made can seem unstable, most of all where that element is among its competing phases.", "r²SCAN can give a metal moments that are too large, or that the real one lacks, and can choose the wrong order."], "structure": {"cell": {"a": 4.793, "b": 3.951, "c": 6.434}, "sites": [["Fe", "2a", 0, 0, 0], ["Fe", "2f", 0.25, 0.5, 0.1145], ["Zr", "2f", 0.25, 0.5, 0.689], ["Ga", "2e", 0.25, 0, 0.3554]], "relaxed_in": "r²SCAN", "starting_structure": "a calculated one from the Alexandria database"}, "values": {"filled_shells": {"Fe 3d": {"electrons_per_atom": 6.8, "centre_eV": -2.48, "lower_mark_eV": -4.3, "upper_mark_eV": -0.8}, "Zr 4d": {"electrons_per_atom": 3.1, "centre_eV": -2.18, "lower_mark_eV": -5.3, "upper_mark_eV": -0.4}, "Ga 4s": {"electrons_per_atom": 1.2, "centre_eV": -7.0, "lower_mark_eV": -8.8, "upper_mark_eV": -2.9}, "Ga 4p": {"electrons_per_atom": 2.5, "centre_eV": -3.05, "lower_mark_eV": -6.2, "upper_mark_eV": -0.8}}, "states_at_the_fermi_level_per_eV_per_atom": 0.57, "mean_states_per_eV_per_atom_in_ranges_from_the_fermi_level": {"−1.5 to 0 eV": 0.88, "−0.3 to 0 eV": 0.64, "0 to 0.3 eV": 0.6, "0 to 1.5 eV": 0.73}, "shares_at_the_fermi_level_percent": {"Fe 3d": 46, "Zr 4d": 31, "Ga 4p": 11, "Ga 4s": 2, "the rest": 10}, "states_at_the_fermi_level_per_eV_per_atom_of_its_element": {"Fe 3d": 0.53, "Zr 4d": 0.7, "Ga 4s": 0.036, "Ga 4p": 0.26}}, "ground_state": {"method": "r²SCAN", "program": "our DFT code", "energy_above_hull_meV_per_atom": 107, "magnetic_order": "antiferromagnetic"}, "notes_on_the_results": {"notes": ["Within 1.5 eV of the Fermi level the density of states, per eV and atom and averaged over about 0.1 eV, is highest (1.29) at −0.80 eV. Within 1.5 eV of the Fermi level it is lowest (0.48) at +0.45 eV."]}, "run_times": {"this_property": ["Our DFT code, r²SCAN single point with density of states (16 atoms, 216 k-points, 1,190-point k-mesh for the density of states, spin-polarised): 75 s on 16 vCPUs (AMD EPYC)."]}}